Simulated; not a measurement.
{"series": "XPS lines: O in place of the N on the dangling bonds in a stack of Al₂O₃ on Al₀.₂₅Ga₀.₇₅N(0001)", "what_changes": "the site. The atom with the hole differs too, as each member says", "about": "These values are gathered from the members' own records, and the series may have further members that aren't given here. A pair of members is compared in the methods that have both. The methods disagree on it if two put it in opposite orders, each by more than any stated margin, and it's otherwise too close to tell if one is within that margin. Signs are counted likewise. A percentage is null where the mean size is within the margin. Agreement between methods doesn't show that they're right.", "quantities": [{"quantity": "the change that the defect makes in an atom's Ga 2p binding energy, in eV, with the defect in charge 0", "methods_and_checks": ["XPS binding energies by ΔSCF in VASP 6.6.1, with plane waves to 420 eV and PAW potentials, in the screened hybrid HSE06, the meta-GGA r²SCAN and the GGA PBEsol, each self-consistent. A binding energy is the total energy with one core electron taken from one atom, less the ground state's, with the atoms held. The valence electrons relax about the hole. The hole is spherical and has no spin, and the other core electrons are frozen, so there are no multiplets, spin–orbit splittings, satellites or widths. The structures were relaxed beforehand in our DFT code's HSE06. The runs have the one k-point (¼, ¼, ¼). The electron leaves the cell, and the hole's periodic images are removed by this study's own solution of Komsa and Pasquarello's model, with the layers' calculated optical permittivities. That leaves a lone hole at its nearest interface, with the thick layer on each side going on for ever, and with any layer of under 8.5 Å between them as it is. No layer has free carriers. The defect has the lowest form that a search found near its site, from starts that were built by rule or proposed by learned potentials. It's named as it was built, and its bonds show what it became. Only a few of the added and near atoms have a hole. Most near ones were picked for a bond to an added atom or for the largest change of their potential in our DFT code, so they aren't typical. Each charge has the spin that a search for lower electronic states found in our DFT code, and keeps it with the hole. Of the charges that stayed at the defect, those given are up to three that HSE06 has lowest as the Fermi level crosses the gap of Al₀.₂₅Ga₀.₇₅N, with the one at its top, and the neutral one of a bare O vacancy. None under −4 was tried, and those over +4 only for some impurities and added protons. The defect's own images are removed by that model too, with static permittivities, and its cell is lined up with the clean stack at the far atoms. Each binding energy is calculated as a difference from the same line in a gas. A shift uses no measured value. The valence edge of Al₀.₂₅Ga₀.₇₅N is its bulk's, at the layer's middle in the clean stack, in each functional's own bands, and a crystal's includes spin–orbit coupling. Its distance from this cell's last filled level is our DFT code's, with r²SCAN's for PBEsol. A measurement from the Fermi level is higher by that level's height over the edge. Against measurements, this study's HSE06 values (r²SCAN's at metals) were off on average by 0.32 eV (28.4%) in 55 shifts of atoms at interfaces or defects (with the right sign in 50 of the 51 of 0.3 eV or more), 0.33 eV (12.1%) in 16 shifts between layers (with the right sign in 16 of the 16 of 0.3 eV or more) and 0.42 eV (42% of a typical shift of 1 eV) in 38 lines counted from another element's or from a metal's Fermi level. Our marks are 25% with nine right signs in ten for each of the first two groups, and 0.5 eV for the third. By those, the first misses. Without GeO₂'s values, whose miss led us to change Ge's PAW file, the first group was 0.29 eV (26.6%) off, and the first misses. 49 more measured values have no calculated one. A measured peak's assignment to a bonding is itself often inferred, and some were measured on another shell, as Ga's and Ge's 3d. Of the shifts in the first two groups, Ga's 6 were 0.39 eV (55%) off, too small. As a test of the frozen core, HSE06's shifts between gas molecules were set against all-electron ΔSCF in PySCF: Ga 2p was, on average over 2 shifts, 0.08 eV (5%) too large. Each value is one atom's, in one small model, and atoms of one bonding differ by a few tenths of an eV in a glass. The core is frozen but for the hole."], "members": [{"member": "a dangling bond on N, backed by three Ga, with O in place of the N (built at H166 and N1), 1.2 Å into the Al₀.₂₅Ga₀.₇₅N from interface 2: Ga28, bonded to the added O, with bonds to three N and one O", "HSE06": 0.19, "r²SCAN": 0.18, "PBEsol": 0.17}, {"member": "a dangling bond on N, backed by two Ga and one Al, with O in place of the N (built at H167 and N4), 1.2 Å into the Al₀.₂₅Ga₀.₇₅N from interface 2: Ga18, bonded to the added O, with bonds to three N and one O", "HSE06": 0.26, "r²SCAN": 0.24, "PBEsol": 0.23}], "agreement": {"margin": 0.1, "all methods": {"on_each_member's_sign": {"agree": 2, "disagree": 0}, "on_each_pair's_order": {"agree": 0, "disagree": 0, "too_close_to_tell": 1}}, "r²SCAN against HSE06": {"on_each_member's_sign": {"agree": 2, "disagree": 0}, "on_each_pair's_order": {"agree": 0, "disagree": 0, "too_close_to_tell": 1}, "mean_difference": -0.015, "mean_absolute_difference_as_percent_of_the_mean_size": 6.7, "mean_absolute_difference_in_changes_between_members_as_percent_of_their_mean_size": null}, "PBEsol against HSE06": {"on_each_member's_sign": {"agree": 2, "disagree": 0}, "on_each_pair's_order": {"agree": 0, "disagree": 0, "too_close_to_tell": 1}, "mean_difference": -0.025, "mean_absolute_difference_as_percent_of_the_mean_size": 11.1, "mean_absolute_difference_in_changes_between_members_as_percent_of_their_mean_size": null}}}, {"quantity": "the added atom's O 1s binding energy from the valence edge of Al₀.₂₅Ga₀.₇₅N, in eV, with the defect in charge 0", "methods_and_checks": ["XPS binding energies by ΔSCF in VASP 6.6.1, with plane waves to 420 eV and PAW potentials, in the screened hybrid HSE06, the meta-GGA r²SCAN and the GGA PBEsol, each self-consistent. A binding energy is the total energy with one core electron taken from one atom, less the ground state's, with the atoms held. The valence electrons relax about the hole. The hole is spherical and has no spin, and the other core electrons are frozen, so there are no multiplets, spin–orbit splittings, satellites or widths. The structures were relaxed beforehand in our DFT code's HSE06. The runs have the one k-point (¼, ¼, ¼). The electron leaves the cell, and the hole's periodic images are removed by this study's own solution of Komsa and Pasquarello's model, with the layers' calculated optical permittivities. That leaves a lone hole at its nearest interface, with the thick layer on each side going on for ever, and with any layer of under 8.5 Å between them as it is. No layer has free carriers. The defect has the lowest form that a search found near its site, from starts that were built by rule or proposed by learned potentials. It's named as it was built, and its bonds show what it became. Only a few of the added and near atoms have a hole. Most near ones were picked for a bond to an added atom or for the largest change of their potential in our DFT code, so they aren't typical. Each charge has the spin that a search for lower electronic states found in our DFT code, and keeps it with the hole. Of the charges that stayed at the defect, those given are up to three that HSE06 has lowest as the Fermi level crosses the gap of Al₀.₂₅Ga₀.₇₅N, with the one at its top, and the neutral one of a bare O vacancy. None under −4 was tried, and those over +4 only for some impurities and added protons. The defect's own images are removed by that model too, with static permittivities, and its cell is lined up with the clean stack at the far atoms. Each binding energy is calculated as a difference from the same line in a gas, and put on an absolute scale by the measured O 1s at 539.9 eV in H₂O (as given in Huang, J. Chem. Theory Comput., 20, 7990, 2024). A shift uses no measured value. The valence edge of Al₀.₂₅Ga₀.₇₅N is its bulk's, at the layer's middle in the clean stack, in each functional's own bands, and a crystal's includes spin–orbit coupling. Its distance from this cell's last filled level is our DFT code's, with r²SCAN's for PBEsol. A measurement from the Fermi level is higher by that level's height over the edge. Against measurements, this study's HSE06 values (r²SCAN's at metals) were off on average by 0.32 eV (28.4%) in 55 shifts of atoms at interfaces or defects (with the right sign in 50 of the 51 of 0.3 eV or more), 0.33 eV (12.1%) in 16 shifts between layers (with the right sign in 16 of the 16 of 0.3 eV or more) and 0.42 eV (42% of a typical shift of 1 eV) in 38 lines counted from another element's or from a metal's Fermi level. Our marks are 25% with nine right signs in ten for each of the first two groups, and 0.5 eV for the third. By those, the first misses. Without GeO₂'s values, whose miss led us to change Ge's PAW file, the first group was 0.29 eV (26.6%) off, and the first misses. 49 more measured values have no calculated one. A measured peak's assignment to a bonding is itself often inferred, and some were measured on another shell, as Ga's and Ge's 3d. Of the shifts in the first two groups, O's 12 were 0.50 eV (32.1%) off. As a test of the frozen core, HSE06's shifts between gas molecules were set against all-electron ΔSCF in PySCF: O 1s was, on average over 15 shifts, 0.02 eV (1%) off. Each value is one atom's, in one small model, and atoms of one bonding differ by a few tenths of an eV in a glass. The core is frozen but for the hole."], "members": [{"member": "a dangling bond on N, backed by three Ga, with O in place of the N (built at H166 and N1), 1.2 Å into the Al₀.₂₅Ga₀.₇₅N from interface 2: O286, added, with bonds to three Ga", "HSE06": 528.92, "r²SCAN": 529.5, "PBEsol": 529.82}, {"member": "a dangling bond on N, backed by two Ga and one Al, with O in place of the N (built at H167 and N4), 1.2 Å into the Al₀.₂₅Ga₀.₇₅N from interface 2: O286, added, with bonds to two Ga and one Al", "HSE06": 529.06, "r²SCAN": 529.64, "PBEsol": 529.95}], "agreement": {"margin": 0.1, "all methods": {"on_each_member's_sign": {"agree": 2, "disagree": 0}, "on_each_pair's_order": {"agree": 1, "disagree": 0}}, "r²SCAN against HSE06": {"on_each_member's_sign": {"agree": 2, "disagree": 0}, "on_each_pair's_order": {"agree": 1, "disagree": 0}, "mean_difference": 0.58, "mean_absolute_difference_as_percent_of_the_mean_size": 0.1, "mean_absolute_difference_in_changes_between_members_as_percent_of_their_mean_size": 0.0}, "PBEsol against HSE06": {"on_each_member's_sign": {"agree": 2, "disagree": 0}, "on_each_pair's_order": {"agree": 1, "disagree": 0}, "mean_difference": 0.895, "mean_absolute_difference_as_percent_of_the_mean_size": 0.2, "mean_absolute_difference_in_changes_between_members_as_percent_of_their_mean_size": 7.1}}}]}